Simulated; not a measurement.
{"formula": "Fr2Cu2TiTe4", "space_group": "C222", "property": "band gap", "method": {"name": "HSE06, without phonons or spin–orbit coupling, but for the values that name the coupling", "program": "dft", "known_error": "In our tests on nine compounds of Cu with an early transition metal, HSE06 was usually too wide, by 0.3 eV on average, and in two such oxides of Ag it was within 0.25."}, "notes": ["The change that spin–orbit coupling makes to the gap is from HSE06 made self-consistent with it.", "Coordinates of k are in the reciprocal axes of the conventional cell.", "The remaining notes are on the crystal's structure and ground state.", "Nearly all the compounds of Fr from which the hull is built are copies of like elements' compounds, so a missing competing phase is likelier than usual."], "values": {"band_gap_eV": 1.61, "gap_type": "indirect", "valence_top_at": "zone-boundary point k = (0, 0, 0.5)", "conduction_bottom_at": "zone-boundary point k = (0, 1, 0)", "least_direct_gap_eV": 2.04, "least_direct_gap_at": "zone-boundary point k = (0, 0, 0.5)", "band_gap_with_spin_orbit_eV": 1.59, "least_direct_gap_with_spin_orbit_eV": 2.01}, "structure": {"cell": {"a": 6.165, "b": 15.54, "c": 6.165}, "sites": [["Fr", "4k", 0.25, 0.25, 0.2534], ["Cu", "2a", 0, 0, 0], ["Cu", "2c", 0.5, 0, 0.5], ["Ti", "2b", 0, 0.5, 0], ["Te", "8l", 0.2498, 0.4065, 0.7508]], "relaxed_in": "r²SCAN+rVV10", "starting_structure": "a guess, made by putting other elements into another crystal's structure, with its cell estimated from like compounds, by learned potentials and a fit to DFT's volumes"}, "ground_state": {"method": "r²SCAN+rVV10", "program": "dft", "energy_above_hull_meV_per_atom": 0, "band_gap_eV": 1.16, "band_gap_with_spin_orbit_eV": 1.14, "magnetic_order": "none"}, "run_times": {"this_property": ["HSE06 single point with band energies, 2 runs (9 atoms): 15 s (3×3×3 k-mesh, bands at 2 k-points) and 18 s (75 k-points, bands at 7 k-points) on 32 vCPUs.", "HSE06+SOC single point with band energies (9 atoms, 3×3×3 k-mesh, bands at 2 k-points): 9.0 min on 32 vCPUs (Intel Xeon).", "Together these used 5.1 vCPU-hours."]}}